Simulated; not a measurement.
{"subject": "Segregation of Cu in place of Sc to the coincidence interface of Al3Sc(111) with N-terminated wurtzite AlN(000-1)", "series": ["Guests in place of Sc at the coincidence interface of Al3Sc(111) with N-terminated wurtzite AlN(000-1), in which the guest changes", "Cu in place of Sc at the interfaces of Al3Sc (L12), in which the other material or the faces that meet changes"], "method": "Plane-wave PAW r²SCAN, at a cutoff of 510 eV, with no spin–orbit coupling, zero-point energy or entropy. The periodic cell has 212 sites and one guest for every 1.16 nm² of the interface, 11.6 Å from its images. Its size is fixed, and its second interface, whose atoms are held, is 16.5 Å away across the Al3Sc. The learned potential PET-MAD proposed forms at the interface from 38 starts. r²SCAN relaxed 7 of those forms, mostly the likeliest to be lowest. The perfect crystal, in a cell of 108 sites, was searched likewise. Throughout, the perfect crystal included, the guest replaces one Sc atom. It may prefer another sort of site, which isn't compared here. A guest beside a vacancy wasn't tried, and a large one may lie lower there. Nor was it tried on the sites of the AlN or inside that, where it may lie lower. Relaxations ran to 0.015 eV/Å, looser than the program's default, on 4 k-points with a Gaussian smearing of 0.25 eV. Each energy is a single point on 20 k-points, at a smearing of 0.15 eV, with a search for lower electronic states, extrapolated to no smearing. In those the program solves a few k-points and interpolates to the rest, which isn't its default, and the search's trials take a coarser mesh. The other cells' meshes are about as dense. The other methods are such single points on r²SCAN's lowest structures, scaled to their own volume of Al3Sc: PBEsol (480 eV, lengths × 0.9961) and RPBE (480 eV, lengths × 1.0128). Neighbours are an element's atoms up to 1.25 times as far as its nearest. A Bader charge is left out where the program warned that the basins are ill-defined. A segregation energy is a form's energy less that of the guest's lowest form in the perfect crystal, so a negative one means that the interface binds it. Whether the guest would dissolve or precipitate isn't tested.", "known_errors": "In our tests on 6 cases at interfaces, twice the area moved the lowest segregation energy by 0.04 eV on average (8% of the mean size, and at most 0.11 eV), and the change in the work of separation by 0.07 eV on average (8% of the mean size, and at most 0.18 eV). Harder searches on other potentials found a form over 0.05 eV lower, in the bulk or at the interface, in none of 20 random cases, and on the faces in 4 of 20. None of those tests had a compound wire or SiO2. ", "lab_check": "Too few measurements could be compared to pass or fail our segregation energies at interfaces. Against the only one, a loosely measured enthalpy at Al's interface with Al₂O₃, r²SCAN bound the guest too weakly, by 57% of the measured size.", "clean_interface": {"method": "r²SCAN", "surface_cells_of_wire_and_partner": [4, 13], "angle_between_their_shortest_lattice_vectors_deg": 13.9, "wire_strain_percent": 0, "partner_principal_strains_percent": [3.2, 3.2], "wire_thickness_A": 16.5, "partner_thickness_A": 10.2, "wire_atoms_in_a_full_layer": 16, "wire_atoms_added_at_the_interface": 12, "wires_outer_layers": [{"atoms": 13, "spacing_from_the_partners_first_layer_A": 1.99}], "pairs_across_the_interface": {"Al-Al": {"shortest_A": 2.93}, "Al-N": {"shortest_A": 1.93, "within_2.3_A": {"pairs_per_nm2": 7.8, "mean_A": 1.95}}, "Sc-Al": {"shortest_A": 3.04, "within_3.49_A": {"pairs_per_nm2": 10.4, "mean_A": 3.22}}, "Sc-N": {"shortest_A": 2.09, "within_2.89_A": {"pairs_per_nm2": 3.5, "mean_A": 2.11}}}, "work_of_separation_J_m2": 3.52, "parted_face": "The faces keep the interface's own arrangement or number of atoms, so they aren't both perfect.", "work_of_adhesion_against_a_perfect_face_J_m2": 3.15, "work_of_parting_one_layer_within_the_wire_J_m2": 1.97, "found_by": "learned potentials' searches over translations and the number of the wire's formula units, with the lowest forms relaxed in r²SCAN. The orientation and termination were chosen, and the interface was kept sharp.", "antisites": "Unlike atoms of the wire have changed places beside the clean interface, so some may lie on the other element's sites. Sites here are named by their atoms in the clean cell. So a guest or vacancy in such an atom's place is really on the other sublattice, and its binding includes that antisite's removal, while the other element in its place restores the crystal's order."}, "in_the_perfect_crystal": [{"form": "in place of Sc", "r²SCAN": {"site_without_the_guest": {"neighbours": "12 Al at a mean 2.89 Å", "Voronoi_volume_A3": 17.1}, "guest_off_that_site_A": 0.47, "guest_to_neighbours_A": {"Al": [2.56, 2.56, 2.56, 2.57, 2.83, 2.83, 2.85, 2.86, 3.15, 3.15, 3.16, 3.18]}, "guest_Voronoi_volume_A3": 15.9, "largest_move_of_the_host_A": 0.09, "guest_Bader_charge_e": -0.91, "guest_Hirshfeld_moment_muB": 0.0}, "PBEsol": {"guest_Hirshfeld_moment_muB": 0.0}, "RPBE": {"guest_Hirshfeld_moment_muB": 0.0}}], "at_the_interface": [{"form": "in place of Sc, 1.0 Å from the plane", "such_places_per_nm2": 0.86, "r²SCAN": {"site_without_the_guest": {"neighbours": "1 N at a mean 2.09 Å and 10 Al at a mean 3.07 Å", "Voronoi_volume_A3": 19.0}, "guest_off_that_site_A": 0.92, "guest_to_neighbours_A": {"N": [2.08], "Al": [2.44, 2.63, 2.75, 2.82, 2.85, 2.89]}, "guest_Voronoi_volume_A3": 17.1, "largest_move_of_the_host_A": 0.29, "guest_Bader_charge_e": -0.66, "guest_Hirshfeld_moment_muB": 0.0, "segregation_energy_eV": -1.61}, "PBEsol": {"guest_Hirshfeld_moment_muB": 0.0}, "RPBE": {"guest_Hirshfeld_moment_muB": 0.0}}, {"form": "in place of Sc, 1.0 Å from the plane", "such_places_per_nm2": 0.86, "r²SCAN": {"site_without_the_guest": {"neighbours": "1 N at a mean 2.09 Å and 10 Al at a mean 3.07 Å", "Voronoi_volume_A3": 19.0}, "guest_off_that_site_A": 0.91, "guest_to_neighbours_A": {"N": [2.08], "Al": [2.44, 2.63, 2.74, 2.84, 2.86, 2.89]}, "guest_Voronoi_volume_A3": 17.1, "largest_move_of_the_host_A": 0.28, "guest_Bader_charge_e": -0.65, "guest_Hirshfeld_moment_muB": 0.0, "segregation_energy_eV": -1.6}}, {"form": "in place of Sc, 1.0 Å from the plane", "such_places_per_nm2": 0.86, "r²SCAN": {"site_without_the_guest": {"neighbours": "1 N at a mean 2.10 Å and 10 Al at a mean 3.07 Å", "Voronoi_volume_A3": 19.0}, "guest_off_that_site_A": 0.89, "guest_to_neighbours_A": {"N": [2.09], "Al": [2.44, 2.63, 2.74, 2.82, 2.86, 2.9]}, "guest_Voronoi_volume_A3": 17.2, "largest_move_of_the_host_A": 0.28, "guest_Bader_charge_e": -0.65, "guest_Hirshfeld_moment_muB": 0.0, "segregation_energy_eV": -1.6}}, {"form": "in place of Sc, 2.2 Å from the plane (the tightest site)", "such_places_per_nm2": 0.86, "r²SCAN": {"site_without_the_guest": {"neighbours": "12 Al at a mean 2.98 Å and 5 Sc at a mean 4.08 Å", "Voronoi_volume_A3": 18.6}, "guest_off_that_site_A": 1.48, "guest_to_neighbours_A": {"Al": [2.37, 2.39, 2.44, 2.49, 2.57, 2.6], "Sc": [3.07]}, "guest_Voronoi_volume_A3": 16.4, "largest_move_of_the_host_A": 0.7, "guest_Bader_charge_e": -2.44, "guest_Hirshfeld_moment_muB": 0.0, "segregation_energy_eV": -0.78}}, {"form": "in place of Sc, 2.2 Å from the plane", "such_places_per_nm2": 0.86, "r²SCAN": {"site_without_the_guest": {"neighbours": "12 Al at a mean 2.99 Å and 5 Sc at a mean 4.09 Å", "Voronoi_volume_A3": 18.6}, "guest_off_that_site_A": 1.47, "guest_to_neighbours_A": {"Al": [2.37, 2.39, 2.44, 2.49, 2.57, 2.6], "Sc": [3.08]}, "guest_Voronoi_volume_A3": 16.4, "largest_move_of_the_host_A": 0.69, "guest_Hirshfeld_moment_muB": 0.0, "segregation_energy_eV": -0.76}}, {"form": "in place of Sc, 3.5 Å from the plane", "such_places_per_nm2": 0.86, "r²SCAN": {"site_without_the_guest": {"neighbours": "11 Al at a mean 2.93 Å and 5 Sc at a mean 4.09 Å", "Voronoi_volume_A3": 18.6}, "guest_off_that_site_A": 1.05, "guest_to_neighbours_A": {"Al": [2.46, 2.47, 2.49, 2.55, 2.6, 2.76], "Sc": [3.23, 3.34]}, "guest_Voronoi_volume_A3": 16.3, "largest_move_of_the_host_A": 0.67, "guest_Hirshfeld_moment_muB": 0.0, "segregation_energy_eV": -0.5}}, {"form": "off its site, 3.8 Å from the plane, with one Sc site (the roomiest) left empty 2.4 Å away", "such_places_per_nm2": 0.86, "r²SCAN": {"site_without_the_guest": {"neighbours": "1 N at a mean 2.19 Å", "Voronoi_volume_A3": 22.9}, "guest_off_that_site_A": 2.44, "guest_to_neighbours_A": {"Al": [2.54, 2.54, 2.55, 2.71, 2.71, 2.73, 2.8, 2.83, 2.83]}, "guest_Voronoi_volume_A3": 19.0, "largest_move_of_the_host_A": 0.3, "guest_Bader_charge_e": -0.98, "guest_Hirshfeld_moment_muB": 0.0, "segregation_energy_eV": -0.16}}], "lowest_form": {"segregation_energy_eV": {"r²SCAN": -1.61, "PBEsol": -1.49, "RPBE": -1.33}, "agreement": "The methods agree on the sign. In r²SCAN, PBEsol and RPBE the interface binds the guest. They span 0.28 eV, or 17% of the largest."}, "cohesion": {"method": "The cell is parted between its two materials by 13 Å of vacuum, with a dipole correction, and relaxed. The change in the work of separation is the guest's energy on the faces less that in its lowest form at the interface (Rice and Wang's measure), so a positive one strengthens it and a negative one embrittles it. This is ideal brittle parting, with no plasticity, and it matters only as far as the guest gathers there. r²SCAN relaxed 9 of the potential's forms on the faces. The two materials stay joined at the cell's second interface.", "lab_check": "This sort missed its lab check, of the sign of a guest's effect on adhesion. With the guest in the lowest form that counted on either face, r²SCAN (in some cases r²SCAN+rVV10) had the right sign in 12 of 13 cases where it lowers a measured adhesion, and in 6 of 11 where it raises one (3 of 11 before we found values on oxides' faces unsound, and stopped counting them). With the guest kept on the wire's face those were 9 of 13 and 9 of 11. Most of the measurements are loose, and a bare face can be far more reactive than a real one.", "doubts": ["Some of these results are doubtful; see the notes after them."], "with_the_guest_on_the_face_of_the_wire": {"form": "0.5 Å beneath the outermost plane of the face of Al3Sc, though open to the vacuum, with one Sc site left empty 2.9 Å away", "r²SCAN": {"site_without_the_guest": {"neighbours": "8 Al at a mean 2.94 Å"}, "guest_off_that_site_A": 2.85, "guest_to_neighbours_A": {"Al": [2.41, 2.56, 2.59, 2.61, 2.81], "Sc": [2.61, 2.75]}, "largest_move_of_the_host_A": 0.83, "guest_Hirshfeld_moment_muB": 0.0, "change_in_work_function_eV": 0.14, "segregation_energy_eV": -1.62}, "PBEsol": {"guest_Hirshfeld_moment_muB": 0.0}, "RPBE": {"guest_Hirshfeld_moment_muB": 0.0}, "change_in_work_of_separation_eV_per_guest": {"r²SCAN": -0.01, "PBEsol": -0.07, "RPBE": -0.07}}, "with_the_guest_on_the_face_of_the_other_material": {"form": "1.2 Å beyond the outermost plane of the face of AlN, with one Sc site left empty on the other face", "r²SCAN": {"site_without_the_guest": {"neighbours": "8 Al at a mean 2.94 Å"}, "guest_to_neighbours_A": {"N": [2.05, 2.05, 2.13], "Al": [2.5, 2.53, 2.53]}, "largest_move_of_the_host_A": 0.49, "guest_Bader_charge_e": 0.73, "guest_Hirshfeld_moment_muB": 0.44, "change_in_work_function_eV": -0.26}, "PBEsol": {"guest_Hirshfeld_moment_muB": 0.39}, "RPBE": {"guest_Hirshfeld_moment_muB": 0.38}}, "notes_on_the_results": {"doubts": ["In r²SCAN, PBEsol and RPBE, on the faces, the cell without the guest is magnetic, and the guest can change its moments.", "The clean Al3Sc parts more easily within itself, so this isn't where the joint would break, and its own atoms may also gain by staying on the other face.", "So its faces are metastable, and the value of a guest that disturbs them is unsure by up to about 0.4 eV."]}}, "structure": {"about": "The lowest form at the interface, relaxed in r²SCAN, in Å, from the guest outwards. The interface is normal to z.", "cell": [[11.558, 0.0, 0.0], [-5.779, 10.01, 0.0], [0.436, -1.821, 26.687]], "atoms": "Cu 0.00 0.00 0.00; N 0.02 0.65 1.98; Al -0.90 0.64 -2.17; Al 2.24 -1.37 0.12; Al -0.92 -2.59 0.14; Al -2.81 -0.21 0.02; Al 1.97 0.54 -1.99; Al -1.28 -0.60 2.52; Sc 0.71 -2.05 -2.18; Al 1.76 0.19 2.54; N -0.86 -2.43 2.06; N 2.23 -1.61 2.04; Al -0.42 2.45 2.41; N -3.08 -0.11 1.94; Al 3.38 1.40 0.12; Al -2.22 -1.99 -2.17; Al 0.52 2.93 -2.26; Sc -2.21 3.02 -0.39; Al 0.92 -2.91 2.54; N 3.11 1.46 2.04; N -2.19 2.98 1.81; Al 1.02 4.10 0.01; N 0.93 3.78 1.93; Al -3.68 0.80 -2.25; Al 0.65 -0.27 -4.53; Al -3.48 1.71 2.49; N -1.32 -0.60 4.43; Al 3.63 -1.99 -2.23; N 1.79 0.17 4.45; Al 2.68 3.24 2.55; Al -3.79 -3.15 0.13; Al 1.13 -4.86 0.04; Al 0.01 0.70 4.96; Al -2.21 -3.69 2.57; Al -0.77 -4.46 -2.15; N -0.43 2.49 4.36; Sc -2.23 -0.31 -4.57; Sc 3.49 3.06 -2.21; Al -0.82 2.23 -4.56; Al 5.07 -0.90 0.12; Al 4.01 -2.12 2.58; Al -4.43 -1.36 2.53; N 1.33 -4.71 1.98; N 0.92 -2.92 4.45; Al -0.76 -2.78 -4.58; N -3.98 -3.15 2.05; Al 2.09 2.20 -4.58; Al 5.03 0.64 -2.22; Al -0.85 -2.39 4.97; Al 2.38 -4.54 -2.28; Al 4.89 0.93 2.57; Sc 4.20 -3.71 -0.02; Sc -5.29 1.88 0.02; Al 2.24 -1.62 4.99; Sc 3.55 -0.27 -4.54; N 5.35 -0.86 2.05; Al 2.16 -2.80 -4.60; Al -3.08 -0.09 4.98; N -3.50 1.70 4.41; Al -2.65 4.75 2.48; Al 3.12 1.44 4.98; N -5.30 2.21 2.08; N 2.68 3.26 4.48; Al -2.19 2.99 4.96; N -2.20 -3.69 4.50; N 4.44 -3.92 2.04; Al 0.88 3.77 4.95; Al -3.62 2.26 -4.63; Al -4.97 3.16 -2.36; N 4.01 -2.14 4.47; N -4.42 -1.35 4.44; Al -3.66 -2.78 -4.59; Sc 0.73 4.71 -4.67; N 4.90 0.94 4.47; Al -5.10 -0.25 -4.59; N 0.02 0.70 6.88; Al -2.19 4.68 -4.65; Al 1.38 -4.71 4.97; Al -0.76 -1.12 -6.96; Al -4.00 -3.15 4.97; Sc 6.50 -1.88 -2.19; Sc 0.68 1.37 -6.96; Al 5.05 -4.61 -2.43; N -0.84 -2.37 6.87; Al 2.12 -1.12 -6.97; Al 5.36 -0.85 4.99; Al 5.02 -2.79 -4.64; N 2.24 -1.62 6.89; Al -2.21 1.37 -6.98; Al -5.77 4.00 2.56; N 3.13 -5.25 4.39; N -3.09 -0.08 6.89; Al -1.31 -0.58 7.43; Al -5.30 2.20 4.94; Al 1.78 0.15 7.45; N 3.11 1.43 6.88; Al 4.46 -3.95 4.95; N -2.20 3.00 6.88; Al -0.43 2.49 7.43; N 0.87 3.78 6.86; Al 0.68 -3.61 -6.99; Al 3.57 1.37 -6.98; Al -3.66 -1.12 -6.98; Al 0.92 -2.92 7.43; Al -0.76 3.87 -7.00; Al 6.22 -4.44 2.52; Sc -2.21 -3.63 -6.96; Al 2.14 3.86 -7.00; Al -6.54 2.24 -4.62; N -5.76 4.03 4.49; Sc -5.11 4.76 -4.62; Al -3.53 1.71 7.43; Al 2.60 3.19 7.37; N 1.40 -4.71 6.87; Al -2.23 -3.56 7.37; N -4.00 -3.12 6.87; Al 5.01 -1.12 -6.98; Sc 3.56 -3.62 -7.02; Al 4.02 -2.14 7.42; N 5.35 -0.85 6.89; Sc -5.10 1.37 -7.01; Al -4.44 -1.33 7.46; Al -3.66 3.88 -7.00; N 6.24 -4.45 4.43; N -5.30 2.20 6.86; Al 4.89 0.94 7.42; Al -7.65 4.66 0.14; N -7.54 4.52 2.06; N -1.76 -5.47 7.02; N 4.47 -3.94 6.87; Al 7.91 -4.46 -2.24; Al -0.77 0.54 -9.36; N -1.31 -0.59 9.34; N 1.77 0.14 9.39; Sc 0.68 -1.96 -9.37; Al 2.13 0.53 -9.36; Al 3.17 -5.22 7.46; N -0.42 2.50 9.33; Al -2.21 -1.96 -9.34; N 0.93 -2.95 9.33; Al 0.69 3.03 -9.37; Al 0.00 0.71 9.93; Al -3.66 0.53 -9.37; Sc -2.21 3.03 -9.38; Al -5.65 3.99 7.37; Al -7.54 4.53 5.02; N -3.54 1.72 9.34; N 2.66 3.26 9.28; Al 6.45 -3.62 -7.00; N -2.20 -3.63 9.28; Al 3.57 -1.96 -9.37; Al -0.83 -2.40 9.93; Al 2.26 -1.68 9.94; Al -6.55 3.87 -6.99; Al -7.98 4.71 -4.59; N 4.02 -2.13 9.32; Al -3.07 -0.06 9.93; N -4.45 -1.31 9.40; Sc 3.58 3.03 -9.38; Al 3.10 1.47 9.94; N 4.86 0.96 9.32; Al -2.20 2.98 9.93; Al 5.01 0.53 -9.36; Al 6.24 -4.42 7.42; Al 0.91 3.82 9.93; Al -1.75 -5.46 9.21; Al -0.76 5.53 -9.37; Al 2.13 5.53 -9.35; Al -5.09 3.04 -9.37; Al 1.37 -4.72 9.96; Al -3.97 -3.13 9.95; N 3.18 -5.21 9.40; Al 5.29 -0.82 9.93; Al -3.65 5.55 -9.38; Al -5.34 2.21 9.93; Sc 6.45 -1.97 -9.38; Al 4.51 -3.88 9.94; N -5.73 4.01 9.28; Al 0.67 -0.30 -11.78; Sc -2.24 -0.30 -11.72; Al -0.77 2.19 -11.76; N 6.27 -4.39 9.32; Al -0.77 -2.79 -11.72; Al 2.15 2.19 -11.76; Sc 3.57 -0.31 -11.72; Al 2.11 -2.79 -11.76; Al -3.65 2.20 -11.76; Al -3.67 -2.83 -11.73; Al -1.78 -0.49 12.48; Sc 1.14 -0.43 12.58; Sc 0.69 4.66 -11.72; Al -0.31 2.03 12.48; Al -6.54 5.54 -9.35; Al -5.11 -0.33 -11.76; Al -2.20 4.69 -11.76; Al -0.37 -2.95 12.55; Al 2.61 2.04 12.57; Al -3.22 2.04 12.47; Al 2.55 -2.92 12.51; Al 5.01 -2.83 -11.78; Al 4.06 -0.49 12.51; Al -3.23 -3.03 12.58; Sc -4.63 -0.52 12.57; Sc -5.07 4.72 -11.72; Al -6.53 2.20 -11.78; Al 1.08 -5.45 12.58; Sc -1.77 -5.48 12.66; Al 5.42 -3.01 12.51; Al -6.06 2.05 12.54; Sc 3.95 -5.48 12.57; Al -7.97 4.68 -11.73; Al 6.89 -5.53 12.55"}, "run_times": ["relaxations with the learned potential PET-MAD, which propose the guest's sites, 3 runs (108 to 212 atoms): 149 to 449 s each on 16 vCPUs (AMD EPYC).", "r²SCAN relaxation, 14 runs (108 to 212 atoms): 79 to 730 s each on 8 vCPUs (AMD EPYC, AMD EPYC 9755, Intel Xeon).", "r²SCAN single point, with a search for lower electronic states, in the DFT code, 2 runs (108 atoms): 353 to 355 s each on 8 vCPUs (AMD EPYC, Intel Xeon).", "PBEsol stresses of the perfect crystal, for its lattice, in the DFT code (4 atoms): 5 s on 16 vCPUs (AMD EPYC).", "PBEsol single point, with a search for lower electronic states, in the DFT code, 2 runs (108 atoms): 137 to 424 s each on 8 vCPUs (AMD EPYC, Intel Xeon).", "RPBE stresses of the perfect crystal, for its lattice, in the DFT code (4 atoms): 5 s on 16 vCPUs (AMD EPYC).", "RPBE single point, with a search for lower electronic states, in the DFT code, 2 runs (108 atoms): 140 to 166 s each on 8 vCPUs (AMD EPYC, Intel Xeon).", "r²SCAN single point, with a search for lower electronic states, in the DFT code, 4 runs (212 atoms): 36 to 134 s each on one H100.", "r²SCAN single point, with a search for lower electronic states, in the DFT code, 7 runs (212 atoms): 798 to 1,342 s each on 16 vCPUs (AMD EPYC, AMD EPYC 9755, Intel Xeon, Intel Xeon 6975P-C).", "PBEsol single point, with a search for lower electronic states, in the DFT code (212 atoms): 997 s on 16 vCPUs (Intel Xeon).", "PBEsol single point, with a search for lower electronic states, in the DFT code, 5 runs (212 atoms): 25 to 116 s each on one H100.", "RPBE single point, with a search for lower electronic states, in the DFT code (212 atoms): 408 s on 16 vCPUs (Intel Xeon).", "RPBE single point, with a search for lower electronic states, in the DFT code, 5 runs (212 atoms): 24 to 97 s each on one H100.", "r²SCAN relaxation, 6 runs (212 atoms): 31 to 52 s each on one H100.", "r²SCAN relaxation, 9 runs (212 atoms): 756 to 2,306 s each on 16 vCPUs (AMD EPYC 9755, Intel Xeon, Intel Xeon 6975P-C).", "r²SCAN single point, with a search for lower electronic states, in the DFT code (212 atoms): 2,340 s on 32 vCPUs (Intel Xeon 6975P-C)."]}